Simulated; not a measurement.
{"formula": "Ho2CuB8O16", "space_group": "Pbam", "property": "refractive index and optical absorption", "method": {"name": "r²SCAN by independent particles, moved to HSE06's gap, without excitons, local fields, phonons or spin–orbit coupling", "program": "our DFT code", "known_error": "We have no test on magnets or with 4f electrons held in the core, and in our tests on 54 other crystals with direct gaps over 1.2 eV, it missed the refractive index measured below the gap by 3% on average."}, "notes": ["The onsets share the error of HSE06's gap. In our tests on nine magnetic oxides of copper, HSE06's gap was always wider than the measured one, by 1.4 eV on average.", "Coordinates of k are in the reciprocal axes of the conventional cell.", "The remaining notes are on the crystal's structure and ground state.", "Ho is calculated as trivalent, with its 4f electrons held in the core, so their moment and levels are left out. Its PAW file is pslibrary's, regenerated with an added f projector that was set by agreement with VASP.", "r²SCAN can choose the wrong magnetic order, or give one to a crystal that really has none."], "caution": "Some of these results are doubtful; see the notes after them.", "structure": {"cell": {"a": 6.119, "b": 8.433, "c": 10.179}, "sites": [["Ho", "4e", 0, 0, 0.318], ["Cu", "2a", 0, 0, 0], ["B", "4f", 0, 0.5, 0.3062], ["B", "4h", 0.1161, 0.3166, 0.5], ["B", "8i", 0.1192, 0.6934, 0.1228], ["O", "4g", 0.1489, 0.6261, 0], ["O", "4h", 0.0659, 0.1617, 0.5], ["O", "8i", 0.0645, 0.8458, 0.1398], ["O", "8i", 0.1496, 0.4004, 0.3839], ["O", "8i", 0.154, 0.5946, 0.2299]], "relaxed_in": "r²SCAN", "starting_structure": "a measured one from the Crystallography Open Database"}, "values": {"refractive_index_at_long_wavelengths": 1.66, "electronic_permittivity": 2.76, "refractive_index_at_589_nm": 1.67, "refractive_index_at_589_nm_by_polarisation": {"along a": 1.62, "along b": 1.7, "along c": 1.69}, "birefringence_at_long_wavelengths": 0.071, "birefringence_at_589_nm": 0.076, "abbe_number": 82, "onset_of_direct_absorption_at_1_per_μm_eV": 5.85, "onset_above_band_gap_eV": 1.27, "onset_of_direct_absorption_at_10_per_μm_eV": 6.42, "direct_absorption_at_589_nm_per_μm": 0, "efficiency_of_an_ideal_solar_cell_0.5_μm_thick_by_direct_absorption_percent": 0.0}, "ground_state": {"method": "r²SCAN", "program": "our DFT code", "energy_above_hull_meV_per_atom": 23, "magnetic_order_without_4f_moments": "ferromagnetic", "kind_of_order_is_decided_in_this_method": false}, "notes_on_the_results": {"notes": ["Every transition is moved up by 2.86 eV, which makes the least direct gap 4.69 eV, as in HSE06. The band gap in HSE06 is 4.58 eV, and without a phonon or the flip of a spin nothing is absorbed between the two.", "The transition across r²SCAN's least direct gap, at the zone-boundary point k = (0, 0, 0.5), is forbidden or nearly so: its Kane energy 2|p|²/m is under 0.01 eV. No transition at that point up to 3.0 eV higher has a mean Kane energy of 1 eV.", "Direct absorption that is under 1 per μm, but can still matter in a thick piece, begins at the least direct gap of 4.69 eV.", "Some polarisation reaches 1 per μm at 5.81 eV, and at 5.94 eV all of them do, a spread of 0.14 eV. By axis, it is first reached at 5.90 eV along a, 5.81 eV along b and 5.94 eV along c.", "Up to 12 eV, the mean ε₂, smoothed by 0.1 eV, has a peak of 0.88 at 6.5 eV.", "The shift exceeds the gap that it corrects, so the strength of the absorption near the edge is uncertain. Where that absorption is strong, the index is uncertain too, even at long wavelengths. In a magnet one shift for all transitions is crude, and those within an ion's own shell, which colour many such crystals, are missing. The 4f electrons of Ho are held in the core, so every transition from or to them is missing, and the real crystal can absorb light below these onsets.", "The remaining notes are on the crystal's structure and ground state.", "The magnetic order is undecided, since the lowest states are too close to rank with confidence.", "The gap depends on the order: in r²SCAN and on the same k-points, another state, with opposed spins and no net moment, has a gap that is 0.09 eV wider.", "Without a U, the gap in r²SCAN of a compound with moments on an open d shell can be several times too narrow."]}, "run_times": {"this_property": ["Our DFT code, HSE06 single point with band energies (54 atoms, 18 k-points, bands at 6 k-points, spin-polarised): 13 min on 32 vCPUs (AMD EPYC).", "Our DFT code, r²SCAN single point with independent-particle optics (54 atoms, 72 k-points, 311 bands, k·p interpolation between the k-points, spin-polarised): 3.2 min on 16 vCPUs (AMD EPYC).", "Our DFT code, r²SCAN single point with independent-particle optics (54 atoms, 72 k-points, 1 k-point for the optics, 90 empty bands, spin-polarised): 90 s on 16 vCPUs (AMD EPYC).", "Together these used 8.1 vCPU-hours."]}}